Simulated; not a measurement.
{"formula": "RbPuSn2Br8", "space_group": "P-1", "property": "magnetic ground state among collinear orders", "method": {"name": "r²SCAN+U (U = 1 eV on Pu)", "program": "dft", "known_error": "Our tests don't give its error for the magnetic order of a compound of Np or Pu, and it can choose the wrong order, or give one to a crystal that really has none."}, "notes": ["The moments are spins alone, and a site's is that within a sphere whose radius is about 0.4 of its atom's shortest bond.", "The values with spin–orbit coupling rest on a further run, with no atom moved and the spins started along c. All the others leave it out. A small change in an actinide's spin doesn't show that the coupling matters little.", "The moments on plutonium are the spins alone, without the orbital moment, which opposes the spin and is usually as large or larger. The real moments on plutonium, and their order, may be quite different, or they may vanish. With five 5f electrons plutonium's real moment is about 1 μB at most, and with six it is zero, so a larger spin here doesn't mean a larger real moment."], "caution": "Some of these results are doubtful; see the notes after them.", "values": {"magnetic_order": "ferromagnetic", "kind_of_order_is_decided_in_this_method": false, "net_moment_μB_per_formula_unit": 5.0, "magnetisation_T": 0.13, "site_moments_μB": {"Pu": 4.81}, "with_spin_orbit": {"sizes_of_spin_moments_μB": {"Pu": 4.65}, "net_spin_moment_μB_per_formula_unit": 4.86}, "without_it_on_the_same_k_points": {"sizes_of_spin_moments_μB": {"Pu": 4.81}, "net_spin_moment_μB_per_formula_unit": 5.0}, "list_of_orders": [{"order": "spins opposed in none of the Pu–Pu pairs at 6.66 Å, none at 7.27 Å and all at 9.61 Å", "energy_meV_per_magnetic_atom": -1.1}, {"order": "spins opposed in all of the Pu–Pu pairs at 6.66 Å, all at 7.27 Å and none at 9.61 Å", "energy_meV_per_magnetic_atom": -1.1}, {"order": "spins opposed in all of the Pu–Pu pairs at 6.66 Å, all at 7.27 Å and all at 9.61 Å", "energy_meV_per_magnetic_atom": -1.0}, {"order": "spins opposed in all of the Pu–Pu pairs at 6.66 Å, none at 7.27 Å and all at 9.61 Å", "energy_meV_per_magnetic_atom": -1.0}, {"order": "parallel spins", "energy_meV_per_magnetic_atom": 0}]}, "structure": {"cell": {"a": 6.663, "b": 7.273, "c": 9.606, "alpha": 84.83, "beta": 87.84, "gamma": 88.56}, "sites": [["Rb", "1a", 0, 0, 0], ["Pu", "1b", 0, 0, 0.5], ["Sn", "2i", 0.4988, 0.4865, 0.2492], ["Br", "2i", 0.2418, 0.332, 0.467], ["Br", "2i", 0.2376, 0.8303, 0.2881], ["Br", "2i", 0.2677, 0.8655, 0.7184], ["Br", "2i", 0.2589, 0.3835, 0.055]], "relaxed_in": "r²SCAN+U (U = 1 eV on Pu)", "starting_structure": "a calculated one from the Alexandria database"}, "ground_state": {"method": "r²SCAN+U", "program": "dft", "energy_above_hull_meV_per_atom": 48}, "notes_on_the_results": {"notes": ["By their coarse meshes of k-points, the list's energies can be several meV off.", "The magnetic order is undecided, since the lowest states are too close to rank with confidence. One of them has opposed spins and no net moment, and the values are for another.", "This is the lowest state found from eight collinear starts. The list's distances and energies, per Pu, are from rougher runs with fewer k-points, on the structure relaxed from parallel spins. With the full k-points, and relaxed only where that promised a gain, the best other state lies within 0.1 meV per Pu of it. In the rougher runs, an opposed order at −0.9 meV per Pu has a gap in r²SCAN+U that is 0.12 eV wider than parallel spins'. The list leaves out further states, from −0.9 up.", "The electrons with a U may settle in several states, and this is the lowest that a search found in this cell."]}}